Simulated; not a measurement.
{"formula": "K2FeP2O6", "space_group": "C2/m", "property": "band gap", "method": {"name": "HSE06, without phonons or spin–orbit coupling", "program": "dft", "known_error": "In our tests on 44 magnetic insulators of 3d metals, HSE06 missed the measured gap, mostly an edge of absorption, by 0.7 eV on average, and was usually too wide."}, "notes": ["Whether the gap is direct is judged in the zone of the magnetic cell, which is twice as large as the crystal's primitive cell and folds its bands.", "Excitations within a partly filled d shell can absorb light far below this gap.", "The remaining notes are on the crystal's structure and ground state.", "r²SCAN+U can choose the wrong magnetic order, or give one to a crystal that really has none."], "caution": "The crystal's structure or ground state is in some doubt; see the notes after the results.", "structure": {"cell": {"a": 9.73, "b": 5.56, "c": 6.309, "beta": 120.44}, "sites": [["K", "4i", 0.2166, 0, 0.6836], ["Fe", "2a", 0, 0, 0], ["P", "4i", 0.4458, 0, 0.3006], ["O", "4i", 0.2654, 0, 0.1891], ["O", "8j", 0.0088, 0.2705, 0.2436]], "relaxed_in": "r²SCAN+U (U = 2.5 eV on Fe)", "starting_structure": "a calculated one from the Alexandria database"}, "values": {"band_gap_eV": 4.05, "gap_type": "indirect", "least_direct_gap_eV": 4.12, "sizes_of_the_largest_moments_within_atomic_spheres_μB": {"Fe": 3.52}}, "ground_state": {"method": "r²SCAN+U", "program": "dft", "energy_above_hull_meV_per_atom": 29, "band_gap_eV": 3.28, "magnetic_order": "antiferromagnetic"}, "notes_on_the_results": {"notes": ["The remaining notes are on the crystal's structure and ground state.", "The lowest calculated mixture of competing phases rests on the fitted energy of Fe, with which that metal's compounds are usually off by 0.1 eV for each of its atoms, and seldom by over 0.3. Alloys and other metal-rich compounds of Fe are left out in r²SCAN+U, and one of them might lower the mixture."]}, "run_times": {"this_property": ["HSE06 single point with band energies (22 atoms, 24 k-points, bands at 6 k-points, spin-polarised): 25 s on 16 vCPUs (AMD EPYC)."]}}